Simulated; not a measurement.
{"title": "AsH₂* → AsH* + H*, at the two atoms of one dimer (Ge–AsH₂ and Ge–H) on Ge(001)-2×1", "sort": "decomposition of an adsorbed fragment", "process": "epitaxy on Ge from the vapour, or its doping, pretreatment or contamination", "equation": "AsH₂* → AsH* + H*", "surface": "Ge(001)-2×1: rows of dimers, eight to a cell. It is clean but for the reacting site. The site is the two atoms of one dimer (Ge and Ge), of which the first bears AsH₂ and the second H. In the equation, * marks a group on the surface.", "series": [{"series": "decomposition of an adsorbed fragment, as the reaction changes (crystal: Ge; face: (001)-2×1; cover of the other sites: none; site: the two atoms of one dimer; other atom's group: H)", "what_changes": "the reaction", "here": "AsH₂* → AsH* + H*, at the two atoms of one dimer (Ge–AsH₂ and Ge–H)"}, {"series": "decomposition of an adsorbed fragment, as the crystal changes (reaction: AsH₂* → AsH* + H*; face: (001)-2×1; cover of the other sites: none; site: the two atoms of one dimer; other atom's group: H)", "what_changes": "the crystal", "here": "Ge, at the two atoms of one dimer (Ge–AsH₂ and Ge–H)"}, {"series": "decomposition of an adsorbed fragment, as the site changes (reaction: AsH₂* → AsH* + H*; crystal: Ge; face: (001)-2×1; cover of the other sites: none; other atom's group: H)", "what_changes": "the site", "here": "at the two atoms of one dimer (Ge–AsH₂ and Ge–H)"}], "method": {"slab": "The slab has 7 atomic layers, and was built at the bulk's r²SCAN+rVV10 lattice constants. Its lowest two layers are held, as is the underside's ending of H. The top's reconstruction and cover were chosen, and weren't tested against others. For this record DFT relaxed all but the 64 held atoms of the slab's 148 (Ge₁₁₂AsH₃₅), in a periodic cell of 16.00 by 16.00 Å at 90° (2.56 nm²) that is 25 Å high.", "dft": "Plane-wave PAW DFT in our DFT code, with a cutoff of 510 eV (around which the plane waves fade out), the single k-point (0.25, 0.25), Gaussian smearing of 0.02 eV and a dipole correction. Structures were converged on r²SCAN+rVV10's own forces, to 0.03 eV/Å unless a doubt says otherwise, by our optimiser, in which a learned potential only chooses the next point. Each energy is then a single point with a search for lower electronic states, magnetic ones included. The values in HSE06-D3(BJ), rev-vdW-DF2 and RPBE are such single points on r²SCAN+rVV10's structures, and not those methods' own minima or saddles. RPBE has no dispersion term, so can put a state that dispersion binds, as it does a large adsorbed molecule, far too high.", "search": "Paths were searched with the potential PET-MAD (PET-MAD-S 1.6, learned from r²SCAN without spin), with D3(BJ) added. From 10 choices of reacting atoms it relaxed 112 poses with the bonds half made, tried to climb from 16 of them to saddles, and drove the bonds from 10 other starts, and found 13 paths, repeats included. The choices were of these sorts: the group's H moves to a surface Ge atom that is two bonds from its site, and its As atom bonds to a surface Ge atom that is bonded to its site; the group's H moves to a surface Ge atom that is two bonds from its site, and its As atom bonds to a surface Ge atom that is two bonds from its site; the group's H moves to a surface Ge atom that is three or more bonds from its site, and its As atom bonds to a surface Ge atom that is bonded to its site; the group's H moves to a surface Ge atom that is three or more bonds from its site, and its As atom bonds to a surface Ge atom that is two bonds from its site. 2 of the lowest paths were then tried in DFT. The record gives one that runs downhill from the gas if there is one, and otherwise the lowest, preferring those without side reactions. Each saddle has a negative curvature in DFT, and was followed down on both sides. A lower path, or another reaction altogether, may exist.", "warnings": "The optimiser's points go through the program's interface for dynamics, which can warn of a trajectory's energy whenever the search jumps to an unrelated structure. A real change of electronic state at a given structure shows against its single point, and is then listed as a doubt."}, "known_errors": ["This sort of step missed our check against measurements. Against a barrier that we estimated from the measured lifetime of SiH₃ on Si(001) and an assumed prefactor, with zero-point terms added and the lowest of our mechanisms, r²SCAN+rVV10 was 0.34 eV too low (36% of its size). On the same structures the error was 0.34 eV (37%) in HSE06-D3(BJ), 0.53 eV (56%) in rev-vdW-DF2, 0.40 eV (43%) in RPBE.", "In 94 random steps of this kind, a second search with two to four times the tries found a path more than 0.1 eV lower, or one with no barrier, in 6, where barriers averaged 1.0 eV. Six slower ones hadn't ended, and neither search can find a mechanism that wasn't among its routes.", "On our structures, mostly of non-metals, VASP's single points repeated 133 of r²SCAN+rVV10's barriers to 0.008 eV on average (1% of their mean size), and 159 reaction energies to 0.012 eV (1%). A finer k-mesh moved such values by under 0.01 eV on average (under 1%), and by 0.17 eV at most.", "Energies are electronic ones, extrapolated to no smearing, with no zero-point, thermal or entropy terms and no spin–orbit coupling. They hold for this slab and coverage, and the slab's size wasn't varied for this case."], "doubts": ["Some of these results are doubtful; see the notes after them."], "reacting_bonds": {"site_and_mechanism": "the group's H moves to a surface Ge atom that is three or more bonds from its site, and its As atom bonds to a surface Ge atom that is two bonds from its site", "bonds_to_form": ["H148–Ge8", "As146–Ge7"], "bonds_to_break": ["As146–H148"]}, "outcome": "One saddle was found on the path. After that the atoms had to be dragged into the product's bonding, and fell out of it when they were let go, so the path's end is no minimum.", "values": [{"quantity": "barrier, for a part of the step", "definition": "The energy of the saddle less that of the surface before the step.", "eV": null}, {"quantity": "reaction energy to the lowest product found", "definition": "The same equation's energy, to the lowest product of a separate search over sites and conformers, which was built by rule and relaxed by DFT. No path to that product was calculated. This case's series take this value. Its route or site, before it relaxed: the group's As atom bridges to a Ge atom of the next dimer along the row, and what it loses takes that dimer's other atom. In it Ge15 is bonded to Ge27, Ge16, As146 and Ge31; Ge16 is bonded to H147, Ge28, Ge32 and Ge15; As146 is bonded to H148, Ge15 and Ge11; H147 is bonded to Ge16.", "eV": {"r²SCAN+rVV10": -0.29, "HSE06-D3(BJ)": -0.2, "rev-vdW-DF2": -0.16, "RPBE": -0.11}, "agreement": "The slab's 3 methods with dispersion agree on the sign, and span 0.13 eV, or 45% of r²SCAN+rVV10's value. RPBE, without dispersion, has the same sign as r²SCAN+rVV10."}], "notes": ["Where two minima follow each other on the path, the saddle between them wasn't located. They can differ in conformation or in bonding.", "No rate is given, since the barrier or the vibrations that were calculated don't support one."], "states": {"about": "All of these are r²SCAN+rVV10's, unless a key names another method. An atom's number is its place in the cell, and a bonded neighbour is any atom within about 1.3 times the sum of the covalent radii, which at a saddle can be a mere contact. Energies count from the surface before the step, with any arriving gas far away. An imaginary wavenumber is from DFT's curvature along a direction that the optimiser's model gave, so its size is a lower limit. Stiff vibrations are the harmonic ones above 1300 cm⁻¹, of the atoms around the reacting bonds alone. Bader's charges are left out where their basins were doubtful, and on a slab with covalent bonds between like atoms, where their signs can mislead. Löwdin's are on another scale, and are too positive by the electrons that their orbitals miss, as their mean shows. A slab's gap and edges are those of the whole thin slab at its k-points, surface states and underside included, so they aren't the material's own. Those points omit Γ, so they can overstate even the slab's gap, and serve only to compare states. The dipole is the whole cell's, and is positive where its positive end is on top.", "in_order": [{"state": "the surface before the step", "is": "a minimum", "energy_eV": 0.0, "lengths_Å": {"H148–Ge8": 6.38, "As146–Ge7": 4.33, "As146–H148": 1.52}, "stiff_vibrations_per_cm": [2136, 2154], "bonded_neighbours_Å": {"Ge7": "Ge8 2.51, Ge19 2.53, Ge23 2.53", "Ge8": "Ge20 2.44, Ge24 2.44, Ge7 2.51", "As146": "H147 1.52, H148 1.52, Ge11 2.45", "H148": "As146 1.52"}, "loewdin_charges_e": {"Ge7": -0.1, "Ge8": 0.21, "As146": 0.04, "H148": 0.02, "mean of all atoms": 0.03}, "gap_eV": {"r²SCAN+rVV10": 0.74, "HSE06-D3(BJ)": 1.09}, "band_edges_from_the_vacuum_eV": {"r²SCAN+rVV10": {"highest_filled": -5.13, "lowest_empty": -4.39}, "HSE06-D3(BJ)": {"highest_filled": -5.23, "lowest_empty": -4.14}}, "dipole_e_Å": -0.09}, {"state": "the path's start", "is": "a minimum", "energy_eV": 0.0, "lengths_Å": {"H148–Ge8": 4.85, "As146–Ge7": 4.61, "As146–H148": 1.52}}, {"state": "the saddle", "is": "a saddle", "energy_eV": 1.92, "lengths_Å": {"H148–Ge8": 1.75, "As146–Ge7": 3.61, "As146–H148": 2.16}, "angles_deg": {"As146–H148–Ge8": 136, "H148–As146–Ge7": 57}, "imaginary_wavenumber_per_cm": 865, "stiff_vibrations_per_cm": [1836], "bonded_neighbours_Å": {"Ge7": "Ge19 2.48, Ge23 2.49, Ge8 2.51", "Ge8": "H148 1.75, Ge24 2.46, Ge7 2.51, Ge20 2.57", "As146": "H147 1.55, Ge11 2.43", "H148": "Ge8 1.75"}, "loewdin_charges_e": {"Ge7": -0.12, "Ge8": 0.09, "As146": 0.15, "H148": -0.05, "mean of all atoms": 0.03}, "gap_eV": {"r²SCAN+rVV10": 0.37, "HSE06-D3(BJ)": 0.64}, "dipole_e_Å": -0.07}, {"state": "intermediate 1", "is": "a minimum", "energy_eV": -0.14, "lengths_Å": {"H148–Ge8": 1.55, "As146–Ge7": 4.38, "As146–H148": 4.47}, "stiff_vibrations_per_cm": [2019, 2102], "bonded_neighbours_Å": {"Ge7": "Ge23 2.53, Ge19 2.53, Ge8 2.58", "Ge8": "H148 1.55, Ge24 2.46, Ge20 2.46, Ge7 2.58", "As146": "H147 1.53, Ge11 2.40, Ge12 2.47", "H148": "Ge8 1.55"}, "loewdin_charges_e": {"Ge7": -0.1, "Ge8": 0.06, "As146": 0.01, "H148": -0.03, "mean of all atoms": 0.03}, "gap_eV": {"r²SCAN+rVV10": 0.75, "HSE06-D3(BJ)": 1.09}, "dipole_e_Å": -0.12, "other_bonds_since_the_reactants": "Ge12–As146 formed, and Ge11–Ge12 parted"}, {"state": "the path's end", "is": "no minimum, but the point to which the atoms were dragged", "energy_eV": 0.9, "lengths_Å": {"H148–Ge8": 1.54, "As146–Ge7": 2.99, "As146–H148": 3.8}, "other_bonds_since_the_reactants": "Ge7–H147 and Ge12–As146 formed, and Ge11–Ge12 parted"}]}, "structures": {"about": "Positions in Å of the reacting groups and the atoms that hold them, with the vacuum along +z. The slab is periodic in its plane, so two bonded atoms may be printed a cell apart. The minima and saddles are r²SCAN+rVV10's.", "the path's start": "Ge7 8.57 4.02 15.74; Ge8 10.95 3.95 14.94; Ge11 8.66 8.00 15.30; Ge19 8.08 2.13 14.13; Ge20 11.91 1.86 14.14; Ge23 8.11 5.91 14.12; Ge24 11.90 6.02 14.07; As146 8.00 8.17 17.65; H147 6.54 7.94 17.31; H148 8.22 6.68 17.88", "the saddle": "Ge7 8.41 3.99 15.62; Ge8 10.89 4.21 15.30; Ge11 8.83 7.87 15.34; Ge19 8.06 2.10 14.06; Ge20 11.86 2.04 14.34; Ge23 8.13 5.88 14.03; Ge24 11.87 5.97 13.89; As146 9.63 6.88 17.41; H147 8.76 5.62 17.17; H148 10.92 5.34 16.64"}, "notes_on_the_results": {"doubts": ["By intermediate 1, Ge11–Ge12 parted too. The equation doesn't show that, and the energies include it.", "Another proposed path, which might be lower, came to nothing in DFT. A fragment took another site first."]}, "run_times": ["relaxations with the learned potential PET-MAD and D3(BJ) (148 atoms): 86 s on 8 vCPUs (AMD EPYC).", "r²SCAN+rVV10 relaxation in our DFT code, with the learned potential PET-MAD choosing the steps, 7 runs (148 atoms): 225 to 533 s each on 16 vCPUs (AMD EPYC, Intel Xeon).", "r²SCAN+rVV10 single point in our DFT code, with a search for lower electronic states, 11 runs (148 atoms): 250 to 733 s each on 16 vCPUs (AMD EPYC, Intel Xeon, Intel Xeon 6975P-C).", "search for the step's paths with the learned potential PET-MAD and D3(BJ) (148 atoms): 3,940 s on 16 vCPUs (AMD EPYC).", "r²SCAN+rVV10 search for saddles and their ends in our DFT code, with the learned potential PET-MAD choosing the steps (148 atoms): 13,360 s on 16 vCPUs (AMD EPYC).", "rev-vdW-DF2 single point in our DFT code, with a search for lower electronic states, 2 runs (148 atoms): 188 to 422 s each on 16 vCPUs (AMD EPYC, Intel Xeon).", "RPBE single point in our DFT code, with a search for lower electronic states, 2 runs (148 atoms): 190 to 243 s each on 16 vCPUs (AMD EPYC).", "HSE06-D3(BJ) single point in our DFT code, with a search for lower electronic states, 2 runs (148 atoms): 38 s each on one H100.", "rev-vdW-DF2 single points on 2 structures in our DFT code, with a search for lower electronic states (148 atoms): 357 s on 16 vCPUs (AMD EPYC).", "RPBE single points on 2 structures in our DFT code, with a search for lower electronic states (148 atoms): 545 s on 16 vCPUs (AMD EPYC 9755).", "HSE06-D3(BJ) single points on 2 structures in our DFT code, with a search for lower electronic states (148 atoms): 74 s on one H100.", "r²SCAN+rVV10 force constants by finite differences in our DFT code, 3 runs (148 atoms): 1,962 to 4,352 s each on 16 vCPUs (AMD EPYC, AMD EPYC 9755, Intel Xeon).", "search for the lowest product with the learned potential PET-MAD and D3(BJ) (148 atoms): 364 s on 16 vCPUs (Intel Xeon)."]}